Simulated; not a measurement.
{"formula": "PdPt4Sb2", "space_group": "P4/mmm", "property": "orbital make-up of the electronic states", "method": {"name": "r²SCAN, with Löwdin's projections of the states", "program": "our DFT code", "known_error": "In our tests on 61 crystals, our DFT code and VASP agreed within 0.05 eV on a centre and 1 point on a share nine times in ten, but another choice of orbitals often changes a share by 10 to 60% of itself, and typically moves a centre by 0.1 eV, or by 0.3 for an early metal's d and 0.7 for a metal's p."}, "notes": ["Our DFT code projects the states on free atoms' orbitals, made orthogonal by Löwdin's method, and our own script averages over energy, so counts and shares are approximate.", "A shell's centre is the mean energy of the middle 80% of its filled states, over all its element's atoms, and its marks are the means around their 10% and 90% points. Its count includes its share of the bonds, so a formally empty shell has one too.", "Energies are from the Fermi level, and states are counted down to −12 eV, or −17 for Sb 5s and Sb 5p. A shell may have gaps between its marks, so its centre is a mean and needn't be a level. Weight in a distant band can pull a mark far out, and the centre too.", "Densities of states are of both spins, and are converged to about 5%, except beside narrow peaks and in dips. Those at the Fermi level are averaged over about 0.1 eV, so beside a steep edge they take in its tail.", "The rest of the states lies in shells that aren't named, such as most elements' outer s, or in no orbital, as between the atoms. Most metals' empty p shells aren't projected on, so their neighbours' counts and shares take in part of that weight.", "These states are calculated without spin–orbit coupling, which would split Pt 5d and Sb 5p."], "structure": {"cell": {"a": 3.96, "c": 7.904}, "sites": [["Pd", "1a", 0, 0, 0], ["Pt", "4i", 0, 0.5, 0.2671], ["Sb", "1b", 0, 0, 0.5], ["Sb", "1c", 0.5, 0.5, 0]], "relaxed_in": "r²SCAN", "starting_structure": "a calculated one from the Alexandria database"}, "values": {"filled_shells": {"Pd 4d": {"electrons_per_atom": 9.4, "centre_eV": -3.17, "lower_mark_eV": -5.6, "upper_mark_eV": -1.3}, "Pt 5d": {"electrons_per_atom": 9.1, "centre_eV": -3.48, "lower_mark_eV": -5.9, "upper_mark_eV": -1.5}, "Sb 5s": {"electrons_per_atom": 1.6, "centre_eV": -10.41, "lower_mark_eV": -12.0, "upper_mark_eV": -2.4}, "Sb 5p": {"electrons_per_atom": 3.2, "centre_eV": -5.14, "lower_mark_eV": -7.3, "upper_mark_eV": -1.3}}, "states_at_the_fermi_level_per_eV_per_atom": 0.46, "mean_states_per_eV_per_atom_in_ranges_from_the_fermi_level": {"−1.5 to 0 eV": 0.54, "−0.3 to 0 eV": 0.5, "0 to 0.3 eV": 0.43, "0 to 1.5 eV": 0.44}, "shares_at_the_fermi_level_percent": {"Pt 5d": 42, "Sb 5p": 19, "Pd 4d": 12, "Sb 5s": 9, "the rest": 17}, "states_at_the_fermi_level_per_eV_per_atom_of_its_element": {"Pd 4d": 0.39, "Pt 5d": 0.33, "Sb 5s": 0.15, "Sb 5p": 0.31}}, "ground_state": {"method": "r²SCAN", "program": "our DFT code", "energy_above_hull_meV_per_atom": 57, "magnetic_order": "none"}, "notes_on_the_results": {"notes": ["Within 1.5 eV of the Fermi level the density of states, per eV and atom and averaged over about 0.1 eV, is highest (1.04) at the lower end of that range. Within 1.5 eV of the Fermi level it is lowest (0.28) at −0.70 eV."]}, "run_times": {"this_property": ["Our DFT code, r²SCAN single point with density of states (7 atoms, 405 k-points, 2,601-point k-mesh for the density of states): 37 s on 4 vCPUs (AMD EPYC)."]}}